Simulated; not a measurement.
{"formula": "Ga2SbP", "space_group": "I-42d", "property": "point defect", "of": {"defect": "Sb vacancy"}, "method": {"name": "r²SCAN supercell at one k-point, searched from several starting structures in PBEsol, corrected for its size, and set against HSE06's band edges", "program": "VASP 6.6.1, with our DFT code for the band edges and the permittivity, and pydefect 0.10.1 for the correction", "known_error": "Seven anion vacancies' levels were 0.6 eV from measured ones on average; formation energies were 0.5 eV off for Schottky and Frenkel pairs, nearly all in halides, and a like calculation of neutral oxygen vacancies was 0.8 eV off."}, "notes": ["The remaining notes are on the crystal's structure and ground state.", "The gap in r²SCAN is typically 20 to 30% too narrow, by our tests.", "With spin–orbit coupling a gap in r²SCAN is usually too narrow, so it needn't be nearer the real one than the gap without."], "caution": "Some of these results are doubtful; see the notes after them.", "values": {"host_band_gap_eV": 1.6, "stable_charges": [1, -1, -3], "further_charges_may_be_stable": true, "transition_levels": [{"charges": "+1/-1", "above_valence_band_eV": 0.67, "below_conduction_band_eV": 0.93}, {"charges": "-1/-3", "above_valence_band_eV": 1.21, "below_conduction_band_eV": 0.39}], "formation_energy_with_fermi_level_at_valence_band_top_eV": {"+3": 2.24, "+2": 2.3, "+1": 2.2, "0": 2.91, "-1": 3.53, "-2": 4.75, "-3": 5.96}, "formation_energy_with_fermi_level_in_mid_gap_eV": 2.73, "growth_for_these_energies": {"favours_the_defect": "most", "chemical_potentials_from_elements_at_0_K_eV": {"Sb": -0.47}, "in_equilibrium_with": ["the phases into which the crystal would decompose, in its place", "elemental Ga", "solid GaSb from the Materials Project"]}, "opposite_growth": {"chemical_potentials_from_elements_at_0_K_eV": {"Sb": 0.0}, "in_equilibrium_with": ["the phases into which the crystal would decompose, in its place", "elemental Sb"], "adds_to_formation_energy_eV": 0.47}, "capture_of_a_carrier": {"charge_before": 1, "captures": "electron", "zero_phonon_line_eV": 0.89, "relaxation_energy_eV": 0.25, "mean_phonon_energy_meV": 17, "huang_rhys_factor": null, "classical_barrier_to_nonradiative_capture_eV": 0.42, "emission_peak_if_radiative_eV": 0.64, "emission_width_at_300_K_eV": 0.27}}, "structure": {"cell": {"a": 5.795, "c": 11.494}, "sites": [["Ga", "8d", 0.2872, 0.25, 0.125], ["Sb", "4a", 0, 0, 0], ["P", "4b", 0, 0, 0.5]], "relaxed_in": "r²SCAN", "starting_structure": "a calculated one from the Alexandria database"}, "ground_state": {"method": "r²SCAN", "program": "our DFT code", "energy_above_hull_meV_per_atom": 37, "magnetic_order": "none"}, "notes_on_the_results": {"notes": ["Charges from +3 to −3 were calculated, in a supercell of 48 atoms whose images lie 10.8 Å apart. There, at one mean-value k-point, away from Γ, VASP relaxed 20 defect structures with PBEsol, and then, with r²SCAN, the best at each charge that the defect held. A relaxation stops, often at its first step in the second functional, once it is predicted to gain under 4 meV more in the first or 8 meV in the second, and that gain is counted. One that runs out of steps may have up to 50 meV left. The size correction (after Kumagai and Oba) uses a static permittivity of 14.0.", "Aligned by the mean electrostatic potential, HSE06's valence-band top lies 0.19 eV below r²SCAN's, and its conduction-band bottom 0.19 eV above r²SCAN's, whose gap is 1.21 eV with the supercell's settings. These values leave out spin–orbit coupling, which narrows the ground state's gap by 0.10 eV. Unless it is said below, a deep level stays put while those edges move, so its depth changes by that edge's shift.", "The level (+1/−1) takes more than one electron at once, but there the charge 0 lies 0.04 eV higher, so near that a negative U isn't shown. The level (−1/−3) takes more than one electron at once, but there the charge −2 lies 0.01 eV higher, so near that a negative U isn't shown.", "At a charge of +1, its 4 nearest Ga (at first 2.63 Å away) move by up to 0.4 Å outwards and 0.6 Å inwards. At a charge of −1, one Ga atom nearby moves 1.1 Å towards the site, and then has 2 P at 2.55 to 2.84 Å, 2 Ga at 2.79 to 2.83 Å and 1 Sb at 2.92 Å, while one other Ga atom moves 0.6 Å towards the site. At a charge of −3, its 4 nearest Ga (at first 2.63 Å away) move about 0.7 Å inwards.", "At a charge of +3 it or the atoms near it can rearrange, but the best such structure that was found misses being stable by 0.04 eV where it comes nearest: its 4 nearest Ga (at first 2.63 Å away) move about 0.45 Å outwards.", "These energies put the crystal 37 meV per atom above its competing phases of other formulas, so it is taken as level with them, which narrows the chemical potentials' range or fixes them.", "At a charge of +1 the defect can capture an electron from the conduction-band bottom, which frees 0.89 eV. The atoms then move, by 8.8 amu^½ Å in mass-weighted distance, and give 0.25 eV to phonons, so the emission peaks at 0.64 eV. By the forces that set off that motion, the phonons' mean energy is 17 meV, and so the Huang–Rhys factor is 15. That makes the band 0.15 eV wide at half its height in the cold, and 0.27 eV at 300 K. The two states' parabolas cross 0.42 eV up, which is the classical barrier to capture without light. Any error in HSE06's gap passes into these energies. This capture is at the level (+1/0), 0.71 eV above the valence-band top and 0.89 eV below the conduction-band bottom. That isn't among the levels above, since the state at a charge of 0 misses being stable by 0.04 eV where it comes nearest. In that state, with one unpaired electron and 49% of the atoms' spin on two Ga, its 4 nearest Ga (at first 2.63 Å away) move by up to 0.4 Å outwards and 0.8 Å inwards. Stiff modes rule the phonons' mean energy, and far softer ones the atoms' motion, so that Huang–Rhys factor can't be trusted. In our tests in GaN, this method's emission peaks were 0.15 to 0.9 eV too low.", "The size correction reaches 1.9 eV, so the energy at a charge of −3 is less sure. Only the nearest neighbours are listed, so longer bonds may be left out."]}, "run_times": {"this_property": ["Our DFT code, r²SCAN single point (8 atoms, 75 k-points): 10 s on 4 vCPUs (Intel Xeon Platinum 8259CL).", "Our DFT code, HSE06 single point with band energies (8 atoms, 75 k-points, bands at 3 k-points): 62 s on 16 vCPUs (Intel Xeon).", "Our DFT code, r²SCAN single point with band energies (8 atoms, 5×5×5 k-mesh, bands at 4 k-points): 13 s on 4 vCPUs (Intel Xeon Platinum 8259CL).", "Our DFT code, r²SCAN DFPT Γ-point phonons, permittivity and Born charges with their ground state (8 atoms, 147 k-points, 9×9×9 k-mesh for the density and further k-points of its own for the field's response): 66 s on 16 vCPUs (AMD EPYC).", "pydefect, finite-size charge corrections, 25 runs: 2 to 4 s each on 4 vCPUs, summing to 69 s.", "Its runs, timed or not, include those on the perfect crystal, and any on an element, but not those behind its hull of competing phases."]}}